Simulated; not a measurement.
{"fragment": "H", "formula": "H", "covered_by": "PF3*, 2 in the cell, or 1.8 a nm²", "face": "CoSi₂(111)", "about": "Part of a network of reactions for the thermal atomic layer deposition of CoSi2 on itself. The slab was cut from the crystal at rev-vdW-DF2's lattice (a = 5.349 Å), and is 10.7 Å thick, with its lowest 50% of atoms held and Si outermost. In rev-vdW-DF2 it had the lowest surface energy of 18 endings of 9 low-index faces that aren't polar, each in its smallest cell, at chemical potentials midway between those of the film's equilibria with its two neighbouring solids. In rev-vdW-DF2's tests of this slab with Cl, CO and an adatom, a finer k-mesh than the energies' moved an energy of adsorption by up to 0.02 eV (1.6%), a wider cell (where the site was the same) by 0.01 eV (1.2%), and more held layers by 0.09 eV (7.5%), where the percentages are of those energies' mean size.", "method": "Plane-wave PAW DFT in our DFT code. rev-vdW-DF2 made the structures and vibrations, from starts that learned potentials proposed, and r²SCAN+rVV10, optB88-vdW and RPBE are single points on those structures. optB88-vdW is close kin to rev-vdW-DF2, so their agreement shows little. RPBE has no dispersion, so it binds large fragments too weakly, to the slab and to each other. A star marks what is adsorbed. Energies are electronic, with no zero-point energy unless they say so. PET-MAD ran with D3 dispersion. The slab is Co36Si72, with its lowest 54 atoms held, in a cell of 1.12 nm² by 27.5 Å, with a dipole correction. Its k-mesh is 2×2 shifted for structures and 3×3 shifted for energies, which are extrapolated from a Gaussian smearing of 0.2 eV. Each energy had a search for lower electronic states. rev-vdW-DF2's also tested for a magnet, and the other methods have spin only where it found one. In a bond or a structure the slab's atoms are marked (s) and the layer's (l), and z is from the slab's highest atom under the layer alone. Atoms count as bonded within 1.22 times the sum of their covalent radii plus 0.1 Å, and hollows of different stacking aren't told apart. Wavenumbers are with the slab held still, so by the reduced mass the stretch of a bond to one of its atoms is too low, by up to about half where that atom is much the lighter. The layer is held still too, so the stretch of a heavy atom's bond to one of its light atoms can be several times too low. The layer's copies are spectators, and whatever the equation names is added to them. Every structure has that same count, which stay whole on the slab but are arranged anew, and its energy is taken against the layer alone, as its own search arranged it, which needn't be the lowest way. What is added can squeeze the spectators into the rest of a small cell, which can cost more than on a wide face at this coverage. Only a metal atom that is added, bare or in a complex, may bond to spectators, and not if one of its ligands is their like. Any other bond to one counts as another species, and so as another step. Whether such a layer would form, or last at a process's temperature, isn't tested here.", "the_layer_alone_in_rev-vdW-DF2": {"copies_by_their_bonds": {"P to 1 Co": 2}}, "known_errors": ["Against 9 binding energies of H, O and small molecules on Ru, Rh and Ir, derived from measurements, the mean absolute error was 0.33 eV (29% of the mean size) in rev-vdW-DF2, 0.49 (43%) in r²SCAN+rVV10, 0.33 (29%) in optB88-vdW and 0.29 (25%) in RPBE. In rev-vdW-DF2, all of them were too strong. RPBE's error is mostly that of NH₃ and two alkanes, which it binds too weakly or not at all. In rev-vdW-DF2, 7 differences between them of over 0.2 eV (0.61 on average) were 25% off, and 100% had the right sign. So rev-vdW-DF2 missed our pass mark (0.2 eV and 25%, with differences under 50% off and 85% right in sign). Trends between faces are barely tested. No measured case had a halogen, a precursor or a large ligand, or was on Mo or a compound.", "That check is of clean faces. Among spectators only two values were checked, water's binding among O on Ru and CO's barrier to burning among O on Rh (with 0.44 of a layer, against the measured 0.5), and the mean absolute error was 0.18 eV (20% of the mean size) in rev-vdW-DF2, 0.33 (37%) in r²SCAN+rVV10, 0.18 (21%) in optB88-vdW and 0.27 (30%) in RPBE. These are too few for a pass.", "A lower arrangement may exist. A fragment that is no step's reactant has seldom had such a start.", "Of 161 random states and tops on covered faces, a search twice as long from another seed found one lower by over 0.1 eV for 29 (18%), by 1.12 eV at most, and only a higher one for 25. It found one for 1 of the 2 that had none.", "In 14 random cases with no spin in the narrower cells, VASP's r²SCAN+rVV10 gave the saddles' heights over their two ends within 0.008 eV of this program's on average (1.0% of their mean size), and 0.04 eV at worst."], "search": "The learned potential PET-MAD relaxed 65 starts, and then 32 changes to the lowest. Another learned potential relaxed the lowest again. DFT relaxed 5 of the proposed structures.", "reaction": "0.5 H2(g) → H*", "its_energy_eV": {"covered": {"rev-vdW-DF2": -0.27, "r²SCAN+rVV10": -0.46, "optB88-vdW": -0.22, "RPBE": -0.18, "range": "0.28 eV, 99% of their mean size (0.24 eV without RPBE)", "signs": "agree"}, "clean": {"rev-vdW-DF2": -0.35, "r²SCAN+rVV10": -0.5, "optB88-vdW": -0.31, "RPBE": -0.27}}, "rise_from_the_clean_face_eV": {"rev-vdW-DF2": 0.08, "r²SCAN+rVV10": 0.04, "optB88-vdW": 0.09, "RPBE": 0.09, "range": "0.05 eV, of values near zero (0.05 eV without RPBE)", "signs": "agree"}, "in_rev-vdW-DF2": {"bonded": "H to 1 Co and 1 Si", "bonded_on_the_clean_face": "H to 1 Co and 1 Si", "bonds_to_the_slab_Å": {"H1–Co(s)": [1.61], "H1–Si(s)": [1.72]}, "bader_charge_e": -0.41, "work_function_eV": {"the_layer_alone": 5.28, "with_it": 5.2}, "wavenumbers_cm-1": "462 916 1492", "to_the_nearest_spectators_Å": ["H1–F(l) 4.76", "H1–P(l) 6.28"], "structure_Å": "H1 0.00 0.00 0.86; Co(s) -0.65 0.38 -0.56; Si(s) 1.28 -0.74 -0.02; F(l) 3.84 -2.21 2.58; P(l) 5.02 3.65 1.79"}, "run_times": ["a search for a fragment's layers with the learned potential PET-MAD (144 atoms): 6,274 s on 16 vCPUs (AMD EPYC).", "anneals by molecular dynamics, and relaxations with a learned potential, and not DFT (116 atoms): 152 s on one shared H100.", "relaxations with a learned potential, and not DFT, 2 runs (116 to 117 atoms): 1 s each on one shared H100.", "rev-vdW-DF2 relaxation of a slab in our DFT code, 8 runs (116 to 117 atoms): 50 to 182 s each on 16 vCPUs (AMD EPYC, Intel Xeon).", "rev-vdW-DF2 single point on a slab in our DFT code, with a search for lower electronic states, 3 runs (116 to 117 atoms): 21 to 1,068 s each on 16 vCPUs (AMD EPYC, Intel Xeon).", "a search for a fragment's poses with the learned potential PET-MAD (109 atoms): 80 s on 16 vCPUs (Intel Xeon).", "a search for a fragment's poses among spectators with the learned potential PET-MAD (117 atoms): 201 s on 16 vCPUs (AMD EPYC).", "r²SCAN+rVV10 single point on a slab in our DFT code, with a search for lower electronic states, 2 runs (116 to 117 atoms): 209 to 263 s each on 16 vCPUs (AMD EPYC, Intel Xeon).", "optB88-vdW single point on a slab in our DFT code, with a search for lower electronic states, 2 runs (116 to 117 atoms): 100 to 123 s each on 16 vCPUs (AMD EPYC, Intel Xeon).", "RPBE single point on a slab in our DFT code, with a search for lower electronic states, 2 runs (116 to 117 atoms): 48 to 58 s each on 16 vCPUs (AMD EPYC).", "rev-vdW-DF2 force constants of an adsorbate by finite differences in our DFT code (117 atoms): 80 s on 16 vCPUs (AMD EPYC)."]}